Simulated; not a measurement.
{"formula": "CaAsS3", "space_group": "P2_1/c", "property": "band gap under pressure", "method": {"name": "r²SCAN, from cells of slightly less and more volume with the shape and atoms relaxed, at 0 K", "program": "dft", "known_error": "In our tests of r²SCAN on nine mostly stiff crystals without moments, the gap's dE/d ln V was on average 1.0 eV from the measured one and its dE/dP 7 meV per GPa, though a soft crystal's error per GPa can be many times that."}, "notes": ["The remaining notes are on the crystal's structure and ground state.", "The gap in r²SCAN is typically 20 to 30% too narrow, by our tests."], "caution": "Some of these results are doubtful; see the notes after them.", "values": {"gap_slope_with_pressure_meV_per_GPa": -27.0, "gap_slope_with_log_volume_eV": 0.88, "least_direct_gap_slope_with_log_volume_eV": 0.45, "hydrostatic_bulk_modulus_GPa": 32.8}, "structure": {"cell": {"a": 6.731, "b": 7.373, "c": 11.407, "beta": 123.82}, "sites": [["Ca", "4e", 0.2137, 0.1201, 0.2565], ["As", "4e", 0.1474, 0.6151, 0.0712], ["S", "4e", 0.0791, 0.1813, 0.9255], ["S", "4e", 0.2822, 0.7032, 0.9485], ["S", "4e", 0.406, 0.0152, 0.767]], "relaxed_in": "r²SCAN", "starting_structure": "a calculated one from the Alexandria database"}, "ground_state": {"method": "r²SCAN", "program": "dft", "energy_above_hull_meV_per_atom": 53, "band_gap_eV": 2.51, "magnetic_order": "none"}, "notes_on_the_results": {"notes": ["With 2% less and more volume (steps of 0.02 in ln V), and the shape and atoms relaxed, the pressure changes by +0.70 and −0.62 GPa, which is a bulk modulus of 32.8 GPa. Each 1% of volume changes a by 0.33%, b by 0.19% and c by 0.49%, and the angles too.", "The r²SCAN gap changes by −19 meV when squeezed and by +16 meV when stretched, so dE/d ln V is 0.88 eV and dE/dP is −27.0 meV per GPa.", "The least direct gap changes by −11 meV when squeezed and by +7 meV when stretched, so its dE/d ln V is 0.45 eV and its dE/dP is −13.7 meV per GPa.", "A slope of under 1 eV in the volume is within the method's error, so even its sign is unsure."]}, "run_times": {"this_property": ["r²SCAN relaxation in a fixed cell, 9 runs (20 atoms, 90 k-points): from 13 s (1 step) to 29 s (5 steps) on 16 vCPUs (AMD EPYC), summing to 3.4 min.", "r²SCAN single point with band energies, 3 runs (20 atoms, 24 k-points): from 7 s to 21 s (both of those: bands at 38 k-points) on 16 vCPUs (AMD EPYC), summing to 39 s.", "Together these used 65 vCPU-minutes."]}}